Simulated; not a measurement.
{"material": "amorphous As₂₆Se₄₆Te₂₈", "family": "selector and phase-change alloys", "design": {"base": "Se", "second": "Te", "second_percent": 28, "third": "As", "third_percent": 26, "fourth": null, "fourth_percent": 0}, "nominal_atomic_percent": {"As": 26.0, "Se": 46.0, "Te": 28.0}, "method": "One cell of this glass, which learned potentials quenched from the melt and DFT then relaxed. One cell's values scatter about the glass's. The melts were cooled under a load, which was chosen to bring six trial glasses near their measured densities. So fast a quench leaves more disorder than a real glass has, and the composition may really crystallise or unmix. VASP then calculated the cells in r²SCAN+rVV10 at one k-point, without spin. A cell counts as relaxed if no force is over 0.15 eV/Å. A learned potential proposes how the ions follow a strain or a field, and directions in which it slides are pinned. That can leave one cell's modulus a fifth too high. The moduli are Voigt's averages, an upper bound. Neighbours are counted within 0.4 Å of the sum of their covalent radii but not across four-membered rings, and their means are over the atoms. The mean bond length averages each kind of bond's median. The formation energy is from the elements' crystals and molecules, whose runs had their own cutoff and k-meshes, with no correction. The electrons' responses are plain r²SCAN's. The spectrum is of independent electrons on a finer mesh, with the empty bands raised by HSE06's shift. Tauc's line is fitted where α is 100,000 to 400,000 per cm. The index is at 1550 nm, from that spectrum alone. The index leaves out the defects' absorption, below the Tauc gap or under 0.25 eV in r²SCAN. A nearly gapless cell's index can be a fifth from the others'.", "check_against_measurements": {"summary": "Against measurements on chalcogenide films and glasses, this method's mean error, and its root-mean-square error in a change, were: density 3% low and 4% (32 cases, and 1 with no value); Young's modulus 14% low and 20% (32 cases); index 7% high and 11% (18 cases); dielectric constant κ 4% high and 24% (8 cases, and 2 with no value); Tauc gap 22% low and 29% (27 cases). Over amorphous materials of all sorts, they were 1% high and 2% for 50 bond lengths, and 1% high and 13% for 53 coordination numbers. Between like materials the Tauc gap did no better than predicting no change. There were too few cases to judge dielectric constant κ. No formation energy or thermal conductivity was compared.", "properties": {"density": {"bar": "met", "least_change_taken_as_resolved": "10%"}, "Young's modulus": {"bar": "missed, with an error in a change of 20%, against a bar of 13% and 44% for predicting no change", "least_change_taken_as_resolved": "22%"}, "refractive index": {"bar": "missed, with an error in a change of 11%, against a bar of 3.5% and 22% for predicting no change", "least_change_taken_as_resolved": "13%"}, "mean bond length": {"bar": "missed, with an error in a change of 2.7% among films, against a bar of 2% and 22% for predicting no change", "least_change_taken_as_resolved": "4%"}, "mean coordination number": {"bar": "missed, with an error in a change of 13% (15% among films), against a bar of 10% and 69% for predicting no change", "least_change_taken_as_resolved": "17%"}}, "failed": {"Tauc gap, between like materials": "an error in a change of 29%, against a bar of 9% and 24% for predicting no change"}}, "atoms_in_the_cell": {"As": 26, "Se": 46, "Te": 28}, "density_g_per_cm3": 4.816, "youngs_modulus_gpa": 16.825, "mean_coordination": 2.32, "mean_bond_length_angstrom": 2.529, "formation_energy_ev_per_atom": 0.035, "refractive_index": 3.446, "tauc_gap_ev": 1.05, "bulk_modulus_gpa": 13.054, "shear_modulus_gpa": 6.546, "hse06_gap_between_levels_at_gamma_ev": 0.529, "failures": ["It gave no response to a field. Its ε∞ was very uneven or far too large, as a level in the gap can make it, and is left out."], "structure_from_the_learned_potential": {"cubic_cell_side_angstrom": 14.693, "positions_angstrom": {"As": [[11.74, 4.022, 14.048], [4.349, 11.503, 10.817], [11.882, 7.291, 5.374], [2.784, 8.444, 6.049], [0.243, 4.329, 8.296], [8.784, 14.264, 7.302], [11.991, 12.716, 10.096], [12.399, 10.756, 5.355], [3.185, 11.722, 7.564], [5.986, 4.848, 13.562], [0.457, 2.796, 13.315], [5.353, 8.645, 3.226], [12.488, 6.906, 8.903], [5.148, 0.204, 4.874], [7.623, 12.855, 13.479], [6.493, 1.517, 13.498], [13.051, 2.995, 5.059], [12.785, 9.425, 11.102], [8.395, 0.983, 2.266], [3.16, 2.351, 2.862], [8.679, 0.411, 13.122], [9.388, 3.578, 5.416], [8.853, 12.454, 2.473], [8.478, 7.121, 13.867], [0.38, 13.479, 11.733], [11.439, 9.375, 2.357]], "Se": [[13.837, 11.185, 9.792], [10.997, 8.675, 9.659], [8.748, 9.449, 13.891], [9.614, 12.018, 7.492], [7.322, 3.413, 0.198], [7.731, 9.035, 3.448], [7.875, 11.286, 4.303], [13.146, 8.1, 3.481], [9.721, 14.307, 3.766], [11.449, 5.119, 11.932], [10.711, 4.262, 7.351], [14.281, 7.619, 10.339], [3.644, 4.544, 1.831], [13.802, 12.639, 13.569], [14.145, 4.83, 3.967], [9.957, 0.678, 0.416], [8.642, 5.858, 5.234], [13.552, 5.498, 0.065], [1.613, 0.712, 12.821], [12.942, 9.533, 0.48], [6.892, 13.84, 1.824], [3.797, 13.848, 10.281], [0.466, 2.902, 1.118], [13.938, 0.977, 4.051], [1.117, 2.744, 6.677], [5.261, 2.48, 4.12], [13.337, 14.647, 10.482], [1.912, 5.969, 8.654], [3.167, 11.301, 12.923], [6.222, 6.909, 0.121], [2.731, 10.314, 9.442], [4.024, 0.786, 1.204], [11.998, 11.62, 3.128], [11.742, 12.71, 6.655], [6.594, 2.363, 11.244], [6.739, 13.783, 8.488], [1.884, 7.47, 4.1], [4.87, 9.556, 5.411], [11.106, 3.439, 3.657], [5.43, 13.435, 12.871], [12.884, 2.004, 13.22], [8.648, 12.195, 11.291], [2.725, 0.07, 4.986], [13.632, 7.747, 6.954], [3.719, 4.213, 14.196], [10.519, 9.294, 5.688]], "Te": [[6.801, 10.432, 8.491], [2.005, 13.962, 1.114], [7.69, 9.755, 11.278], [9.902, 6.403, 1.317], [1.304, 9.589, 12.451], [4.148, 4.542, 8.341], [2.166, 12.667, 3.63], [9.778, 0.788, 9.445], [5.08, 10.591, 1.512], [2.356, 10.215, 1.361], [11.773, 2.047, 8.073], [8.367, 5.546, 9.525], [2.511, 7.223, 12.973], [11.347, 12.191, 12.613], [1.24, 10.641, 6.199], [5.258, 0.949, 7.484], [1.907, 13.81, 8.56], [2.355, 7.485, 1.161], [1.783, 4.744, 5.066], [3.572, 2.977, 10.583], [6.897, 3.193, 7.914], [6.229, 6.873, 10.752], [13.278, 1.244, 1.598], [0.787, 2.579, 10.145], [5.884, 7.852, 8.154], [8.998, 3.839, 11.588], [7.562, 5.867, 2.885], [12.061, 7.477, 13.85]]}}, "structure_relaxed_by_dft": {"cubic_cell_side_angstrom": 14.669, "positions_angstrom": {"As": [[11.647, 4.004, 14.022], [4.213, 11.543, 11.11], [11.896, 7.24, 5.488], [3.255, 8.353, 6.289], [0.379, 5.086, 8.758], [8.498, 13.879, 7.087], [11.831, 12.688, 9.956], [12.339, 10.767, 5.565], [3.221, 11.594, 7.714], [5.792, 4.852, 13.201], [0.346, 2.705, 13.2], [5.615, 8.628, 3.122], [12.176, 7.059, 9.088], [5.081, 0.057, 4.894], [7.558, 12.876, 13.58], [6.386, 1.539, 13.429], [13.174, 3.221, 4.98], [12.717, 9.595, 11.277], [8.634, 1.126, 2.191], [3.269, 2.193, 2.71], [8.577, 0.422, 12.968], [9.491, 3.747, 5.3], [9.07, 12.542, 2.291], [8.33, 6.926, 13.701], [0.189, 13.391, 11.58], [11.488, 9.297, 2.535]], "Se": [[13.741, 11.195, 9.748], [10.81, 8.891, 9.936], [8.735, 9.273, 13.682], [9.244, 11.642, 7.603], [7.37, 3.624, 14.496], [7.967, 9.172, 3.142], [8.084, 11.326, 4.112], [13.209, 7.98, 3.584], [10.069, 14.362, 3.54], [11.539, 5.027, 11.811], [10.826, 4.251, 7.277], [13.998, 7.575, 10.545], [3.872, 4.359, 1.71], [13.62, 12.67, 13.527], [14.535, 4.792, 3.699], [10.003, 0.827, 0.159], [8.558, 5.945, 5.044], [13.459, 5.484, 0.007], [1.472, 0.618, 12.68], [12.862, 9.467, 0.554], [7.094, 13.991, 1.837], [3.751, 13.826, 10.29], [0.461, 2.951, 0.976], [13.927, 1.124, 4.073], [1.201, 3.309, 7.358], [5.364, 2.251, 3.966], [13.139, 14.652, 10.39], [2.278, 6.385, 9.36], [2.887, 11.456, 13.135], [6.016, 6.955, 14.398], [2.826, 10.184, 9.625], [3.957, 0.487, 1.123], [12.067, 11.553, 3.241], [11.451, 12.647, 6.733], [6.418, 2.239, 11.129], [6.499, 13.758, 8.493], [2.323, 7.28, 4.338], [5.202, 9.563, 5.352], [11.281, 3.762, 3.578], [5.359, 13.508, 13.026], [12.747, 1.909, 13.283], [8.437, 12.133, 11.354], [2.653, 0.046, 5.082], [13.488, 7.844, 7.188], [3.639, 4.024, 14.052], [10.485, 9.196, 5.683]], "Te": [[6.652, 10.584, 8.571], [1.726, 13.97, 1.162], [7.267, 9.815, 11.47], [9.721, 6.303, 1.257], [0.965, 9.785, 12.825], [4.274, 4.725, 8.844], [1.955, 12.726, 3.672], [9.606, 0.671, 9.037], [4.902, 10.514, 1.485], [2.253, 9.804, 1.814], [11.708, 1.882, 7.811], [8.671, 5.455, 9.226], [2.269, 7.393, 12.88], [11.247, 12.124, 12.555], [1.459, 10.279, 6.258], [5.138, 1.012, 7.45], [1.825, 13.627, 8.628], [2.276, 7.213, 1.016], [2.117, 4.689, 4.866], [3.619, 2.771, 10.729], [6.835, 3.176, 7.696], [6.603, 6.894, 10.501], [13.198, 1.319, 1.61], [0.737, 2.766, 10.005], [6.444, 7.909, 7.851], [9.331, 3.732, 11.241], [7.593, 5.173, 2.781], [11.938, 7.516, 13.84]]}}, "run_times": ["melt and quench on a learned NEP in LAMMPS, and an anneal on PET-MAD-S 1.6, 6 runs (100 atoms): 668 to 1,091 s each on 4 vCPUs (AMD EPYC, Intel Xeon).", "r²SCAN+rVV10 relaxation in VASP, 6 runs (100 atoms): 685 to 2,432 s each on 16 vCPUs (AMD EPYC, Intel Xeon).", "r²SCAN response to a field in VASP (100 atoms): 2,535 s on 16 vCPUs (Intel Xeon).", "r²SCAN+rVV10 force constants in VASP (100 atoms): 778 s on 16 vCPUs (AMD EPYC).", "r²SCAN+rVV10 elastic constants in VASP, 6 runs (100 atoms): 889 to 1,461 s each on 16 vCPUs (AMD EPYC).", "HSE06 levels in VASP, 4 runs (100 atoms): 225 to 310 s each on 16 vCPUs (AMD EPYC).", "r²SCAN optical spectrum in VASP, 4 runs (100 atoms): 630 to 842 s each on 16 vCPUs (AMD EPYC).", "r²SCAN response to a field in VASP, with no result, 3 runs: 66 to 12,609 s each on 16 vCPUs (AMD EPYC, Intel Xeon)."]}